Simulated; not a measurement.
{"formula": "C13H11NO4", "space_group": "P-1", "property": "refractive index and optical absorption", "method": {"name": "r²SCAN+rVV10 by independent particles, moved to HSE06's gap, without excitons, local fields, phonons or spin–orbit coupling", "program": "dft", "known_error": "In our tests on three crystals of molecules or rare-gas atoms the refractive index was 6 to 9% too high, partly because their relaxed cells are denser than the measured ones."}, "notes": ["Local fields, which are strong in a molecule or a molecular ion, would lower the index most along its bonds, and can halve the birefringence, though they hardly changed a carbonate's.", "The onsets rest on HSE06's gap, which is too narrow in such crystals, and leave out excitons, which lower a real edge and so take back much of that error, or reverse it. In our two tests, that gap lay 0.3 and 0.4 eV above the measured edge of absorption.", "Coordinates of k are in the reciprocal axes of the conventional cell.", "The remaining notes are on the crystal's structure and ground state.", "In a crystal of molecules, the gap in r²SCAN+rVV10 was typically 35 to 45% narrower than by G₀W₀ in our tests."], "structure": {"cell": {"a": 5.399, "b": 7.153, "c": 14.988, "alpha": 95, "beta": 95.31, "gamma": 111.32}, "sites": [["C", "2i", -0.0177, 0.1611, 0.3725], ["C", "2i", 0.0618, 0.3347, 0.8984], ["C", "2i", 0.1674, 0.7278, 0.6474], ["C", "2i", 0.1671, 0.2136, 0.4569], ["C", "2i", 0.1713, 0.9453, 0.3731], ["C", "2i", 0.2454, 0.2902, 0.966], ["C", "2i", 0.2628, 0.7773, 0.3553], ["C", "2i", 0.3466, 0.7432, 0.7272], ["C", "2i", 0.3958, 0.8857, 0.8043], ["C", "2i", 0.3166, 0.2566, 0.1209], ["C", "2i", 0.3579, 0.3968, 0.1962], ["C", "2i", 0.4744, 0.6031, 0.7283], ["C", "2i", 0.4363, 0.1141, 0.1201], ["H", "2i", 0.0466, 0.2467, 0.8334], ["H", "2i", 0.1338, 0.6926, 0.0805], ["H", "2i", 0.1569, 0.4954, 0.8913], ["H", "2i", 0.144, 0.6062, 0.5945], ["H", "2i", 0.1285, 0.6695, 0.2999], ["H", "2i", 0.267, 0.7033, 0.4158], ["H", "2i", 0.3005, 0.9954, 0.8045], ["H", "2i", 0.2645, 0.5069, 0.1934], ["H", "2i", 0.4359, 0.4924, 0.6692], ["H", "2i", 0.4677, 0.834, 0.3381], ["H", "2i", 0.3999, 0.0051, 0.0611], ["O", "2i", 0.1473, 0.2651, 0.047], ["O", "2i", 0.2235, 0.3435, 0.5204], ["O", "2i", 0.2858, 0.0701, 0.4533], ["O", "2i", 0.4598, 0.2831, 0.9538], ["N", "2i", -0.0026, -0.0095, 0.3241]], "relaxed_in": "r²SCAN+rVV10", "starting_structure": "a measured one from the Crystallography Open Database"}, "values": {"refractive_index_at_long_wavelengths": 1.86, "electronic_permittivity": 3.54, "refractive_index_at_589_nm": 2.0, "refractive_index_at_589_nm_by_polarisation": {"at 54° from a": 1.54, "at 45° from b": 1.86, "at 44° from a": 2.61}, "birefringence_at_long_wavelengths": 0.719, "birefringence_at_589_nm": 1.067, "abbe_number": 5.3, "onset_of_direct_absorption_at_1_per_μm_eV": 2.99, "onset_above_band_gap_eV": 0.05, "onset_of_direct_absorption_at_10_per_μm_eV": 2.99, "direct_absorption_at_589_nm_per_μm": 0, "efficiency_of_an_ideal_solar_cell_0.5_μm_thick_by_direct_absorption_percent": 4.2}, "ground_state": {"method": "r²SCAN+rVV10", "program": "dft", "energy_above_hull_meV_per_atom": 227, "magnetic_order": "none"}, "notes_on_the_results": {"notes": ["Every transition is moved up by 0.65 eV, which makes the least direct gap 2.99 eV, as in HSE06. The band gap in HSE06 is 2.94 eV, and without phonons nothing is absorbed between the two.", "The transition across r²SCAN+rVV10's least direct gap, at the zone-boundary point k = (0.5, 0, −0.5), is allowed: its Kane energy 2|p|²/m is 1.69 eV, as a mean over polarisations.", "Some polarisation reaches 1 per μm at 2.99 eV, but from 3.68 to 3.88 eV none does, and only at 4.62 eV do they all. The first polarisation lies at 43° from a and the last at 50° from a, 87° apart. In between, the strongest absorption falls back to 0.00 per μm, at 3.76 eV.", "Up to 10 eV, the mean ε₂, smoothed by 0.1 eV, has 6 peaks, of which the lowest in energy and the most prominent are 6.8 at 3.1 eV, 2.0 at 6.0 eV, 2.3 at 6.6 eV and 1.7 at 9.1 eV.", "The mean indices, the absorption, its onsets and the efficiency are from n and k averaged over the three principal polarisations, whose permittivities are the eigenvalues of the complex tensor. The electronic permittivity is the mean of those eigenvalues in the static limit, and so needn't be the mean index squared.", "Sunlight (AM1.5G) offers 2.2 mA/cm² above the band gap of 2.94 eV, of which a film 500 nm thick on a mirror, with no reflection at its front, absorbs 1.7. With only the radiative loss of a perfect absorber with that gap, a film's efficiency would be 4.2%.", "At photon energies where a polarisation has a negative ε₁ and an ε₂ under 0.05, it reflects light and hardly absorbs it, so its k counts as zero in the absorption, the onsets and the efficiency. That holds for a uniform film, and for these smeared lines, which have no far tails. Lines with tails could absorb much of that light, and so could a film of very fine grains, unless all three ε₁ are negative. Counting that k would raise the efficiency from 4.2 to 4.7%.", "The remaining notes are on the crystal's structure and ground state.", "Its volume ends 10% smaller than in the measured structure from which it began. The calculation leaves out thermal and zero-point expansion."]}, "run_times": {"this_property": ["HSE06 single point with band energies (58 atoms, 24 k-points, bands at 6 k-points): 38 s on 32 vCPUs (AMD EPYC).", "r²SCAN+rVV10 single point with independent-particle optics (58 atoms, 40 k-points, 20-point k-mesh for the optics, 226 bands, k·p interpolation between the k-points): 43 s on 16 vCPUs (AMD EPYC).", "r²SCAN+rVV10 single point with independent-particle optics (58 atoms, 40 k-points, 1 k-point for the optics, 74 empty bands): 30 s on 16 vCPUs (AMD EPYC).", "Together these used 40 vCPU-minutes."]}}